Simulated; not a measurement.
{"title": "The resistivity that dilute Rh adds to Mo", "method": "Plane-wave PAW DFT in our DFT code, at 570 eV with a Fermi–Dirac smearing of 0.1 eV. In a small cell of 64 sites, r²SCAN relaxed each defect from one or more shaken starts with no symmetry, and the lowest end was searched for lower electronic and magnetic states in each functional but LAK, which is run without spin, and only where r²SCAN finds no moment. A moment that gains under 0.01 eV is dropped. That form, and up to two within 0.2 eV of it, were then relaxed with their symmetry held in a large cell of 216 sites at the crystal's own lattice, which chose between them. The resistivity is that of a lone defect in the infinite metal, to all orders in the large cell's self-consistent potential (on 4×4×4 k-points), and is averaged over its equivalent sites and orientations. One at.% is one defect for each 100 of the crystal's atoms. PBEsol, RPBE and LAK take the same structure, scaled to their own volume of the crystal. It's the cold, dilute limit, with no phonons, clusters or Kondo effect, and with no spin–orbit coupling unless that is named.", "our tests": "In our r²SCAN tests on about ten symmetric defects in six good metals, a denser mesh or a smearing of 0.04 eV changed the resistivity by at most 2%, and a cell of half the size by at most 4% (or 5% for one very weak scatterer). On 28 impurities' places, about twice as many fresh starts of the same kinds found nothing lower by more than about 0.01 eV, but other kinds of start often did. The functionals' spread is no bound on the error. Where H, B, C, N, O, F, P, S, Cl or Ar stands for a host atom, it was also searched from farther off that site. That found a lower form or pair at about one site in five, as their records say. Other guests had that search only in a few roomy hosts. About 600 of the searched sites also had a wider search in VASP, which led to a still lower form or pair at about 4% of them, so some of the rest probably have one too.", "lab check": "This method passed its lab check on elemental metals. The main method differed from the measured residual resistivities of 67 solutes and vacancies, in 12 elemental metals, by 30% on average, where our limit for passing is 35%. The 6 vacancies were off by a factor of 1.6 on average (5 too high), and the 12 solutes in cobalt by a factor of 1.6 on average (11 too low). The worst was a magnetic solute, too low by a factor of 4.9 in r²SCAN, but within a quarter in three other functionals. The main method differed from 6 less certain values, among them Ru's only two, by a factor of 2.3 on average. We found no measurement for Rh, Ir or a compound.", "host": {"formula": "Mo", "structure": "bcc", "space group": "Im-3m (229)", "a, b and c in r²SCAN, Å": [3.151, 3.151, 3.151]}, "defects": [{"defect": "Rh on the Mo site", "the added resistivity in the dilute limit, in µΩ·cm per at.%, as a mean over directions": {"r²SCAN": 5.85, "PBEsol": 5.64, "RPBE": 5.89, "LAK": 6.26}, "the methods' range, as % of their mean": 10, "that resistivity from the small cell, in r²SCAN": {"relaxed": 5.87, "with the host's atoms left on their sites": 5.15}, "the relaxed defect, in r²SCAN": {"nearest atoms' distances from it, Å (and those of their sites in the perfect crystal)": ["8 Mo at 2.77 (2.73)", "6 Mo at 3.10 (3.15)"], "largest move of a host atom, Å": 0.05, "swelling of the crystal at a fixed number of sites, Å³, from the stress": -1.7, "Bader charge, e": -0.95}, "search": {"starts": 1}}], "series": ["The resistivity of Rh in place of an atom in conductors for wiring", "The resistivity of foreign atoms on the Mo site of Mo"], "structures, in r²SCAN": {"crystal": {"primitive vectors, Å": [[-1.5755, 1.5755, 1.5755], [1.5755, -1.5755, 1.5755], [1.5755, 1.5755, -1.5755]], "atoms, Å": ["Mo 0 0 0"], "supercell, in primitive vectors": [[6, 0, 0], [0, 6, 0], [0, 0, 6]]}, "Rh on the Mo site": {"place in the crystal, Å": [0.0, 0.0, 0.0], "nearest atoms, from there": ["Rh 0 0 0", "Mo 1.597 1.597 -1.597", "Mo -1.597 -1.597 1.597", "Mo 1.597 -1.597 1.597", "Mo -1.597 1.597 -1.597", "Mo -1.597 1.597 1.597", "Mo 1.597 1.597 1.597", "Mo 1.597 -1.597 -1.597", "Mo -1.597 -1.597 -1.597", "Mo 3.099 0 0", "Mo -3.099 0 0", "Mo 0 3.099 0", "Mo 0 0 3.099", "Mo 0 -3.099 0", "Mo 0 0 -3.099", "Mo 0 -3.148 3.148", "Mo 0 3.148 -3.148", "Mo -3.148 0 3.148", "Mo 3.148 3.148 0", "Mo 3.148 0 3.148", "Mo -3.148 3.148 0", "Mo 0 3.148 3.148", "Mo 0 -3.148 -3.148", "Mo 3.148 0 -3.148", "Mo 3.148 -3.148 0", "Mo -3.148 0 -3.148", "Mo -3.148 -3.148 0"]}}, "run_times": ["r²SCAN relaxation of the perfect crystal in our DFT code (1 atoms): 5 s on 8 vCPUs (AMD EPYC).", "r²SCAN relaxations from several starts, without symmetry, in our DFT code (64 atoms): 880 s on 16 vCPUs (AMD EPYC).", "r²SCAN search for lower electronic states in our DFT code (64 atoms): 526 s on 16 vCPUs (AMD EPYC).", "PBEsol stresses of the perfect crystal, for its volume, in our DFT code (1 atoms): 10 s on 8 vCPUs (AMD EPYC).", "PBEsol search for lower electronic states in our DFT code (64 atoms): 226 s on 16 vCPUs (AMD EPYC).", "RPBE stresses of the perfect crystal, for its volume, in our DFT code (1 atoms): 6 s on 8 vCPUs (AMD EPYC).", "RPBE search for lower electronic states in our DFT code (64 atoms): 175 s on 16 vCPUs (AMD EPYC).", "r²SCAN relaxation in our DFT code (216 atoms): 159 s on 16 vCPUs (AMD EPYC).", "r²SCAN residual resistivity in our DFT code, 3 runs (64 to 216 atoms): 42 to 319 s each on 16 vCPUs (AMD EPYC).", "PBEsol residual resistivity in our DFT code (216 atoms): 398 s on 16 vCPUs (AMD EPYC).", "RPBE residual resistivity in our DFT code, in which at least one calculation stopped for want of memory: 276 s on 16 vCPUs (AMD EPYC).", "RPBE residual resistivity in our DFT code (216 atoms): 18 s on one H200.", "LAK stresses of the perfect crystal, for its volume, in our DFT code (1 atoms): 7 s on 8 vCPUs (AMD EPYC).", "LAK residual resistivity in our DFT code, in which at least one calculation stopped for want of memory: 154 s on 16 vCPUs (AMD EPYC).", "LAK residual resistivity in our DFT code (216 atoms): 31 s on one H200.", "r²SCAN single point on the perfect supercell in our DFT code, 2 runs (64 to 216 atoms): 11 to 58 s each on 16 vCPUs (AMD EPYC).", "PBEsol single point on the perfect supercell in our DFT code (216 atoms): 51 s on 16 vCPUs (AMD EPYC).", "RPBE single point on the perfect supercell in our DFT code (216 atoms): 58 s on 16 vCPUs (AMD EPYC).", "r²SCAN stresses of the perfect crystal, for its volume, in our DFT code (1 atoms): 6 s on 8 vCPUs (AMD EPYC)."]}